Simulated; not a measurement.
{"formula": "Cu2MnI4", "space_group": "P-42m", "property": "effective masses", "method": {"name": "r²SCAN+U+rVV10 without spin–orbit coupling or phonons, as the bare bands' conductivity masses, averaged over each edge's carriers at 300 K", "program": "The DFT code and BoltzTraP2 26.3.1", "known_error": "We have no test on magnets, whose masses depend strongly on the functional and the U."}, "notes": ["A carrier's mass is the harmonic mean over directions.", "The distance to the next band is the least at one k-point, among the states within 0.1 eV of the edge.", "Spin–orbit coupling on its heavy atoms can change the masses markedly.", "Spin–orbit coupling splits a degenerate valence top, and can make the holes' density-of-states mass lighter.", "The moments are held in their order, which a real crystal may have lost at 300 K. Another order, even of nearly the same energy, can halve or double a heavy mass.", "These masses can depend strongly on the U, and with the same U two codes differed by a quarter in one of our tests. Real carriers in such a crystal may hop as small polarons, which are left out.", "The remaining notes are on the crystal's structure and ground state.", "r²SCAN binds monovalent Cu in halides too weakly against divalent Cu and the metal, by 0.3 to 0.5 eV for each Cu atom in our tests against measurement. So it makes the real CuCl, CuBr and CuI unstable, and halides with less Cu too stable.", "In our tests on five chlorides and bromides, the gap in r²SCAN with a U was up to 1.5 eV too narrow.", "With spin–orbit coupling a gap in r²SCAN+U+rVV10 is usually too narrow, so it needn't be nearer the real one than the gap without.", "r²SCAN+U+rVV10 can choose the wrong magnetic order, or give one to a crystal that really has none."], "values": {"electron_mass_mₑ": 0.68, "electron_masses_by_direction_mₑ": {"in the ab plane": 0.58, "along c": 1.0}, "electron_density_of_states_mass_mₑ": 0.57, "effective_density_of_conduction_states_at_300_K_per_cm3": 1.1e+19, "distance_to_the_next_conduction_band_of_its_spin_eV": 0.05, "hole_mass_mₑ": 1.5, "hole_masses_by_direction_mₑ": {"in the ab plane": 1.3, "along c": 2.2}, "hole_density_of_states_mass_mₑ": 3.0, "effective_density_of_valence_states_at_300_K_per_cm3": 1.3e+20, "distance_to_the_next_valence_band_of_its_spin_eV": 0.0}, "structure": {"cell": {"a": 6.044, "c": 6.019}, "sites": [["Cu", "2e", 0.5, 0, 0], ["Mn", "1b", 0.5, 0.5, 0.5], ["I", "4n", 0.2368, 0.2368, 0.2467]], "relaxed_in": "r²SCAN+U+rVV10 (U = 1.7 eV on Mn)", "starting_structure": "a calculated one from the Alexandria database"}, "ground_state": {"method": "r²SCAN+U+rVV10", "program": "dft", "energy_above_hull_meV_per_atom": 45, "magnetic_order": "antiferromagnetic"}, "notes_on_the_results": {"notes": ["Two bands of one spin meet at the valence top, to within 5 meV.", "The magnetic cell is twice as large as the crystal's primitive cell. That folds the bands, so the next band can be the same one, brought from another wavevector."]}, "run_times": {"this_property": ["r²SCAN+U+rVV10 single point with band energies, 5 runs (14 atoms, 90 k-points, spin-polarised): from 15 s (bands at 24 k-points) to 4.3 min (bands at 320 k-points) on 16 vCPUs, summing to 15 min.", "BoltzTraP2, band interpolation and Boltzmann transport (14 atoms, 26 bands, 391 irreducible k-points): 10 s on 4 vCPUs (AMD EPYC).", "Together these used 3.9 vCPU-hours."]}}